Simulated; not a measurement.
{"formula": "HfPtAg", "space_group": "P4/nmm", "property": "optical response and colour of a metal", "method": {"name": "r²SCAN", "program": "dft", "known_error": "In our tests on 21 metals, its reflectance near 633 nm missed the measured one by 4 percentage points in the median, but by 19 to 28 in copper, TiN and AuAl₂, and in an earlier test by 38 in VN."}, "notes": ["The spectrum is that of independent particles, without local fields or spin–orbit coupling. The free electrons' damping isn't calculated, but taken as 0.1 eV. The transitions between bands are smeared by 0.1 eV, and their lifetimes, which would smooth peaks and dips, are left out.", "A reflectance is a flat surface's at normal incidence, and the colour is that of its mirror reflection in daylight. They and ε are means over polarisations. The film is free-standing and has that mean ε, and the sunlight is AM1.5G. The sphere is far smaller than the wavelength, and a value for a range is a mean over photon energy. The dip is the lowest clear local minimum from 390 to 750 nm, and its place is only rough.", "r²SCAN puts the filled d bands of Ag too high, so any transitions from them begin too low, in a true metal by some tenths of an eV.", "The lowest plasmon is taken as the first energy at which ε₁ rises through zero with an ε₂ under 2, or under 5 if that zero is sharp. The strongest peak of energy loss can lie far higher. Over 8 eV ε₁ often grazes zero, so the plasmon can be many eV wide, and another zero could have counted. Its energy hasn't been tested against measurement."], "structure": {"origin_choice": 2, "cell": {"a": 3.515, "c": 8.709}, "sites": [["Hf", "2c", 0.25, 0.25, 0.2288], ["Pt", "2c", 0.25, 0.25, 0.9041], ["Ag", "2c", 0.25, 0.25, 0.5766]], "relaxed_in": "r²SCAN", "starting_structure": "a calculated one from the Open Quantum Materials Database"}, "values": {"unscreened_plasma_energy_of_free_electrons_eV": 4.42, "least_unscreened_plasma_energy_over_polarisations_eV": 3.64, "polarisation_of_plasmon_and_onset": "across c", "lowest_plasmon_eV": 11.6, "interband_onset_eV": null, "reflectance_percent": {"450 nm": 49, "550 nm": 45, "633 nm": 41, "650 nm": 40}, "permittivity_at_633_nm": {"ε1": 11, "ε2": 13}, "dip_in_reflectance": {"wavelength_nm": 670, "reflectance_percent": 40}, "interband_ε2": {"0.5 eV": 17, "0.75 eV": 12, "1 eV": 7.1, "1.25 eV": 10, "1.5 eV": 16, "2 eV": 13, "3 eV": 16, "5 eV": 14}, "colour_CIELAB": {"L*": 72, "a*": -2, "b*": -4, "C*": 5}, "sunlight_absorbed_by_an_opaque_piece_percent": 53, "daylight_through_a_10_nm_film_percent": 27, "width_of_hyperbolic_range_eV": 0.0, "absorption_of_a_small_sphere_in_water_um2_per_um3": {"400 to 700 nm": 10, "700 to 1350 nm": 7.4}, "mean_interband_ε2_from_800_to_2500_nm": 11}, "ground_state": {"method": "r²SCAN", "program": "dft", "energy_above_hull_meV_per_atom": 90, "magnetic_order": "none"}, "notes_on_the_results": {"notes": ["The free electrons' plasma energy is 4.42 eV (4.8 across c and 3.6 along c). The plasmon is given for light polarised across c, where the crystal conducts best. That polarisation's ε₁ first rises through zero at 1.03 eV, but with an ε₂ of 7.7 that is too damped to count as a plasmon. The lowest zero that is sharp, or has little loss, is the plasmon at 11.60 eV.", "Up to 8 eV, the mean ε₂ of the transitions between bands has local peaks of 19 at 2.7 eV and 17 at 4.4 eV. For light polarised across c, the ε₂ of the transitions between bands is already over 1 at 0.3 eV, the lowest energy that is looked at, so no onset is given. A clear window, in which it stays under 1 just above the plasmon, is looked for only where the plasmon lies under 5 eV.", "At 633 nm, depending on the polarisation, it reflects 39% across c and 45% along c, a contrast of 6 points.", "Between 0.5 and 5 eV, a small sphere of it in water absorbs with its most prominent peak at 0.99 eV, where its cross-section for each volume is 12 μm² per μm³ and ε is −2.5 + 7.5i. By 5 eV that cross-section has risen further, to 39. The sphere's plasmon needs ε₁ near −3.5 and a small ε₂.", "From 3.29 eV to 3.94 eV, ε₁ is negative for one polarisation and positive for another, and that is the widest of several such stretches. But to count as hyperbolic it has to be larger in size than ε₂ in both, and no such range is 0.05 eV wide. Within that stretch it comes nearest at 3.84 eV, where ε is 5.8 + 12i across c and −0.84 + 12i along c."]}, "run_times": {"this_property": ["r²SCAN single point with independent-particle optics (6 atoms, 576 k-points, 117 bands, k·p interpolation between the k-points): 77 s on 4 vCPUs (AMD EPYC)."]}}